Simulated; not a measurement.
{"material": "amorphous SiO₂/largely crystalline HfO₂ with an oxide layer of 50% Dy and 50% Ti", "family": "dipole layers between amorphous silica and largely crystalline hafnia", "design": {"dopant": "Dy", "codopant": "Ti", "share": 50}, "added_cations_1e14_per_cm2": {"Dy": 3.63, "Ti": 3.63}, "method": "Learned potentials made this structure. NEP89 quenched the two films, and PET-MAD relaxed them, and then, with every mass set to 25 u, melted the middle of the stack at 5000 K, held it at 3200 K for 4.5 ps, cooled it to 1400 K in 9 ps and then to 100 K, and relaxed it. r²SCAN in our DFT code at 500 eV (PAW, Γ point, dipole correction) then relaxed it for up to 12 steps, towards 0.12 eV/Å. Atoms tagged 0 stayed where the potentials put them, and those tagged 2 moved as one body. The undoped stacks' and crystalline oxides' values were calculated beforehand in our DFT code, with the same PAW files. A threshold shift is the vacuum step of a blank, which is the same stack with a layer of HfO₂, less this stack's. The learned potential is poor for open 4f shells, so it melted Y in place of Dy, and only the DFT relaxation tells the two apart. There Dy is trivalent, with its 4f electrons held in the core, so their levels are left out of the gap.", "check_against_measurements": "This method missed its check: for six elements, differences between mean shifts were 0.32 V off, where 0.25 was allowed and predicting no change gives 0.44. That supports a large change's direction, and not its size. The other quantities are unchecked. Measured with Dy alone, in other stacks: about −0.25 V from a 1 nm cap, of which an unknown share reached the interface (Van Elshocht et al., Journal of Vacuum Science and Technology B 27, 209, 2009). Measured with Ti alone, in other stacks: about +0.25 V for 1 nm of its oxide (Maeng et al., Applied Physics Letters 96, 082905, 2010).", "limits": "There is no silicon channel, gate metal or fixed charge, and the layer was put at the interface by hand. The potentials have no explicit long-range electrostatics. PET-MAD's energies favour large dipoles more than r²SCAN's do, so it probably exaggerates differences between layers. The slab's free faces can set its gap. The melt's height is fixed by an assumed volume for each oxide, which the added thickness mostly repeats.", "note": "This is one small glass. Its step scatters from glass to glass by 0.6 to 1.2 V, depending on the layer, so only the mean of many is a prediction. A state's shares are as our DFT code divides it among the atoms, and another division would give other shares.", "caution": "Some of these results are doubtful; see the notes after them.", "zero_of_the_shifts": "The blank only adds HfO₂ to HfO₂, which should shift nothing, yet its vacuum step lies 0.26 ± 0.05 V from that of the stack with no layer, for an unknown cause. So the zero of these shifts is unsure by about that much, and those from the blank were mostly more negative than the measured ones. This layer's mean shift is negative from the blank and positive from the stack with no layer, so the calculation doesn't show which way it moves a threshold.", "threshold_shift_of_all_cells_V": {"mean": -0.219, "standard_error": 0.068, "cells": 127, "mean_from_the_stack_with_no_layer": 0.053}, "r2SCAN": {"vacuum_step_hafnia_less_silica_eV": -0.369, "slab_gap_eV": 3.382, "highest_filled_state_shares": {"O": 0.95, "Si": 0.02, "Hf": 0.01, "Ti": 0.0, "Dy": 0.01}, "lowest_empty_state_shares": {"O": 0.2, "Si": 0.01, "Hf": 0.02, "Ti": 0.76, "Dy": 0.01}, "threshold_shift_V": -1.155, "largest_force_left_eV_per_angstrom": 0.109, "dopants": {"Dy": {"effective_coordination_number": 5.43, "oxygen_bond_angstrom": 2.252, "share_of_its_oxygens_on_Si": 0.68, "share_of_its_oxygens_on_Hf": 0.27}, "Ti": {"effective_coordination_number": 5.11, "oxygen_bond_angstrom": 1.926, "share_of_its_oxygens_on_Si": 0.3, "share_of_its_oxygens_on_Hf": 0.6}}, "Si_O_Si_bridges": 41, "oxygens_on_one_Si": 14, "O_O_bonds": 0}, "structure_from_the_learned_potentials": {"cell_angstrom": [10.5, 10.5, 29.0], "elements": "O Si Si O O O Si O O O O Si O Si Si O Si Si O O O Si Si O O O O O O O O O Si O O O Si Si O O O Si O O O O Si O Si O Si O O O O Si O O Si Si O O Si Si O O Si O Si O O O Hf O O Hf O O Hf O O O Hf Hf Hf O O Hf O O Hf O O Hf O O O Hf O O O O O O Hf Hf O O O O O O O O O O O Hf Hf O O O O O O Hf Hf O O Hf O O Hf Hf Hf O O O O Hf O Hf Hf Hf O Ti Ti Ti Ti Dy O O O Dy O O O O O O O O O Dy Dy O", "tags": "1101111001111010111110111011011110010100000000110000011001111100100100001221221122211221221112221111111221112112122212211121221222112222211112211111111111111111111111", "positions_angstrom": [[1.548, 2.678, 9.618], [1.861, 9.264, 9.277], [0.545, 3.571, 8.768], [10.441, 4.207, 13.717], [10.054, 4.202, 9.907], [8.132, 5.209, 14.388], [3.931, 10.422, 10.955], [4.433, 6.752, 5.181], [5.133, 9.379, 5.677], [4.082, 9.6, 12.293], [4.876, 5.467, 9.414], [8.725, 4.96, 10.35], [9.927, 6.974, 13.621], [8.955, 9.348, 6.817], [4.198, 9.331, 13.908], [5.259, 4.156, 5.237], [2.157, 6.74, 10.79], [9.935, 0.111, 12.298], [0.336, 1.351, 11.711], [5.331, 0.564, 10.479], [8.781, 5.43, 11.894], [8.358, 6.497, 8.071], [1.46, 1.366, 10.55], [2.905, 1.149, 11.205], [3.318, 4.56, 15.51], [4.256, 7.725, 7.618], [8.848, 6.498, 9.63], [0.849, 6.053, 11.361], [6.817, 6.023, 7.995], [0.375, 4.4, 16.259], [0.248, 9.286, 12.812], [5.128, 0.004, 14.547], [6.268, 0.266, 9.231], [9.848, 2.943, 7.793], [9.446, 10.3, 8.031], [2.668, 9.443, 14.549], [4.066, 5.213, 5.615], [10.315, 3.391, 15.151], [5.896, 3.523, 7.647], [5.955, 1.586, 5.722], [10.474, 4.151, 5.504], [6.244, 3.152, 6.101], [1.408, 8.662, 7.854], [2.59, 8.597, 5.614], [10.284, 9.016, 5.892], [8.441, 7.936, 7.391], [5.48, 1.284, 15.498], [9.292, 9.963, 10.825], [6.064, 0.06, 6.335], [7.864, 3.404, 5.915], [1.165, 8.214, 6.321], [2.559, 4.74, 5.167], [1.379, 4.453, 7.67], [7.622, 1.24, 9.345], [3.421, 9.537, 9.657], [1.242, 4.994, 6.119], [0.971, 6.608, 6.15], [2.507, 6.451, 9.215], [9.39, 5.436, 13.469], [8.568, 10.39, 9.414], [7.221, 9.41, 9.351], [7.309, 4.334, 9.838], [9.262, 3.897, 6.579], [3.867, 6.323, 8.408], [1.121, 0.178, 9.495], [5.434, 0.229, 7.835], [4.122, 8.143, 6.02], [1.39, 8.265, 10.481], [6.134, 4.733, 8.708], [9.126, 5.378, 7.221], [7.634, 10.082, 6.178], [3.843, 5.244, 7.214], [1.819, 5.783, 16.152], [5.505, 7.705, 22.016], [5.503, 10.428, 21.823], [0.274, 2.375, 18.599], [9.004, 7.704, 22.015], [7.256, 5.218, 23.777], [0.164, 7.575, 18.38], [4.544, 3.961, 18.011], [9.007, 10.428, 21.823], [0.254, 2.778, 23.827], [9.004, 3.926, 23.404], [8.948, 4.905, 19.687], [7.361, 2.268, 18.172], [3.753, 5.219, 23.778], [9.002, 2.454, 22.015], [3.86, 7.644, 18.448], [3.753, 8.027, 23.83], [7.254, 2.777, 23.833], [9.003, 10.195, 19.628], [0.226, 1.08, 20.145], [7.231, 6.306, 20.208], [9.006, 9.175, 23.406], [0.255, 8.027, 23.829], [0.255, 10.469, 23.78], [2.022, 6.828, 14.395], [1.98, 4.868, 19.76], [4.088, 1.572, 16.305], [1.768, 6.118, 18.18], [5.698, 6.236, 18.136], [7.262, 9.068, 20.024], [0.228, 6.337, 20.147], [0.253, 5.219, 23.778], [2.005, 3.925, 23.404], [7.277, 7.604, 18.623], [3.743, 6.321, 20.049], [7.42, 1.083, 20.018], [7.254, 10.468, 23.78], [3.602, 1.09, 20.158], [5.986, 2.497, 14.509], [9.006, 5.178, 21.82], [3.722, 3.671, 20.182], [2.005, 10.427, 21.823], [5.505, 5.179, 21.822], [5.505, 2.454, 22.017], [5.559, 8.82, 18.165], [5.505, 3.925, 23.405], [7.254, 6.59, 22.304], [8.768, 2.87, 15.343], [6.854, 1.0, 16.412], [9.093, 3.446, 18.248], [2.005, 2.453, 22.015], [8.894, 8.789, 18.072], [3.754, 2.778, 23.83], [3.754, 1.338, 22.306], [5.423, 4.882, 19.703], [7.255, 8.026, 23.832], [2.003, 5.178, 21.821], [2.005, 9.174, 23.405], [8.933, 6.309, 18.253], [3.819, 9.114, 19.968], [0.253, 6.589, 22.303], [5.505, 9.175, 23.406], [0.253, 1.339, 22.305], [2.004, 7.705, 22.013], [3.754, 10.469, 23.781], [1.947, 0.943, 18.126], [0.244, 3.797, 20.058], [2.033, 10.105, 19.687], [0.24, 9.059, 19.827], [7.253, 1.339, 22.306], [3.754, 6.59, 22.304], [5.525, 10.284, 19.696], [0.562, 1.956, 15.354], [3.668, 2.385, 18.697], [4.808, 5.102, 16.531], [0.797, 8.284, 14.621], [7.051, 3.877, 15.119], [9.951, 7.632, 11.515], [2.11, 8.687, 18.139], [5.696, 5.233, 14.94], [7.087, 3.778, 19.659], [2.139, 0.569, 15.94], [4.871, 7.922, 14.117], [2.03, 3.386, 18.299], [9.16, 0.994, 17.95], [0.446, 7.38, 16.274], [3.753, 6.707, 16.627], [5.416, 1.506, 18.584], [3.444, 6.644, 11.684], [8.864, 0.535, 13.368], [6.707, 3.831, 16.866], [3.988, 6.114, 13.695], [8.993, 0.637, 15.532], [0.262, 9.782, 15.545]]}, "structure_after_r2SCAN": {"cell_angstrom": [10.5, 10.5, 29.0], "elements": "O Si Si O O O Si O O O O Si O Si Si O Si Si O O O Si Si O O O O O O O O O Si O O O Si Si O O O Si O O O O Si O Si O Si O O O O Si O O Si Si O O Si Si O O Si O Si O O O Hf O O Hf O O Hf O O O Hf Hf Hf O O Hf O O Hf O O Hf O O O Hf O O O O O O Hf Hf O O O O O O O O O O O Hf Hf O O O O O O Hf Hf O O Hf O O Hf Hf Hf O O O O Hf O Hf Hf Hf O Ti Ti Ti Ti Dy O O O Dy O O O O O O O O O Dy Dy O", "tags": "1101111001111010111110111011011110010100000000110000011001111100100100001221221122211221221112221111111221112112122212211121221222112222211112211111111111111111111111", "positions_angstrom": [[1.538, 2.686, 9.621], [1.82, 9.276, 9.281], [0.545, 3.571, 8.768], [10.115, 4.353, 13.912], [10.047, 4.2, 9.9], [7.677, 5.302, 14.22], [3.874, 10.393, 10.988], [4.433, 6.752, 5.181], [5.133, 9.379, 5.677], [3.825, 9.61, 12.35], [4.874, 5.472, 9.407], [8.712, 4.95, 10.338], [9.578, 7.067, 13.596], [8.955, 9.348, 6.817], [3.887, 9.409, 13.989], [5.259, 4.156, 5.237], [2.074, 6.767, 10.758], [9.824, 0.2, 12.309], [0.339, 1.363, 11.733], [5.332, 0.424, 10.536], [8.7, 5.426, 11.865], [8.358, 6.497, 8.071], [1.45, 1.377, 10.56], [2.926, 1.198, 11.146], [2.897, 4.753, 15.596], [4.256, 7.725, 7.618], [8.845, 6.489, 9.622], [0.773, 6.09, 11.365], [6.817, 6.023, 7.995], [-0.091, 4.534, 16.464], [0.056, 9.326, 12.811], [4.951, 0.024, 14.522], [6.236, 0.216, 9.248], [9.848, 2.943, 7.793], [9.446, 10.3, 8.031], [2.364, 9.584, 14.615], [4.066, 5.213, 5.615], [9.885, 3.528, 15.326], [5.896, 3.523, 7.647], [5.955, 1.586, 5.722], [10.474, 4.151, 5.504], [6.244, 3.152, 6.101], [1.408, 8.662, 7.854], [2.59, 8.597, 5.614], [10.284, 9.016, 5.892], [8.441, 7.936, 7.391], [5.082, 1.374, 15.431], [9.233, 10.052, 10.818], [6.064, 0.06, 6.335], [7.864, 3.404, 5.915], [1.165, 8.214, 6.321], [2.559, 4.74, 5.167], [1.379, 4.453, 7.67], [7.559, 1.231, 9.318], [3.376, 9.511, 9.682], [1.242, 4.994, 6.119], [0.971, 6.608, 6.15], [2.488, 6.455, 9.196], [9.055, 5.523, 13.496], [8.539, 10.411, 9.394], [7.225, 9.386, 9.322], [7.305, 4.316, 9.816], [9.262, 3.897, 6.579], [3.867, 6.323, 8.408], [1.1, 0.198, 9.499], [5.434, 0.229, 7.835], [4.122, 8.143, 6.02], [1.295, 8.273, 10.451], [6.134, 4.733, 8.708], [9.126, 5.378, 7.221], [7.634, 10.082, 6.178], [3.843, 5.244, 7.214], [1.392, 5.955, 16.246], [4.941, 8.089, 22.017], [4.939, 10.812, 21.824], [-0.243, 2.797, 18.55], [8.44, 8.088, 22.016], [6.692, 5.602, 23.778], [-0.42, 7.904, 18.328], [4.064, 4.295, 18.073], [8.443, 10.812, 21.824], [-0.31, 3.161, 23.828], [8.44, 4.309, 23.405], [8.367, 5.248, 19.689], [6.826, 2.565, 18.155], [3.189, 5.603, 23.779], [8.438, 2.838, 22.016], [3.274, 8.009, 18.401], [3.189, 8.411, 23.831], [6.69, 3.161, 23.834], [8.48, 10.565, 19.614], [-0.323, 1.465, 20.123], [6.664, 6.682, 20.2], [8.442, 9.558, 23.407], [-0.309, 8.41, 23.83], [-0.309, 10.853, 23.781], [1.609, 6.927, 14.452], [1.424, 5.296, 19.79], [3.632, 1.582, 16.096], [1.291, 6.592, 18.226], [5.224, 6.557, 18.098], [6.718, 9.436, 19.993], [-0.322, 6.722, 20.132], [-0.311, 5.603, 23.779], [1.441, 4.308, 23.405], [6.716, 7.98, 18.603], [3.21, 6.705, 20.036], [6.867, 1.432, 19.989], [6.69, 10.851, 23.781], [3.093, 1.438, 20.214], [5.59, 2.606, 14.441], [8.442, 5.562, 21.821], [3.188, 4.052, 20.258], [1.441, 10.811, 21.824], [4.941, 5.563, 21.823], [4.941, 2.838, 22.018], [4.979, 9.163, 18.159], [4.941, 4.309, 23.406], [6.69, 6.974, 22.305], [8.319, 3.047, 15.403], [6.408, 1.22, 16.437], [8.508, 3.778, 18.276], [1.441, 2.837, 22.016], [8.344, 9.154, 18.02], [3.19, 3.162, 23.832], [3.19, 1.722, 22.307], [4.901, 5.274, 19.728], [6.691, 8.41, 23.833], [1.439, 5.562, 21.822], [1.441, 9.558, 23.406], [8.387, 6.66, 18.254], [3.231, 9.46, 19.955], [-0.311, 6.973, 22.304], [4.941, 9.559, 23.407], [-0.311, 1.722, 22.306], [1.44, 8.089, 22.014], [3.19, 10.852, 23.782], [1.519, 1.425, 18.212], [-0.309, 4.195, 20.015], [1.496, 10.509, 19.685], [-0.261, 9.421, 19.724], [6.689, 1.723, 22.307], [3.19, 6.974, 22.305], [4.957, 10.634, 19.693], [0.094, 2.084, 15.6], [3.12, 2.791, 18.83], [4.414, 5.349, 16.574], [0.423, 8.412, 14.632], [6.577, 4.027, 15.059], [9.838, 7.656, 11.499], [1.654, 9.239, 17.93], [5.264, 5.392, 14.923], [6.522, 4.132, 19.647], [1.707, 0.58, 16.139], [4.479, 7.965, 14.229], [1.549, 3.847, 18.348], [8.675, 1.328, 17.945], [-0.038, 7.52, 16.259], [3.249, 6.922, 16.663], [4.834, 1.836, 18.56], [3.355, 6.708, 11.658], [8.758, 0.714, 13.344], [6.172, 4.058, 16.814], [3.557, 6.19, 13.733], [8.581, 0.806, 15.562], [-0.17, 9.912, 15.494]]}, "notes_on_the_results": {"known_limit": "Where our DFT code holds a lanthanide's 4f shell in the core, it uses pslibrary's PAW files with an added f projector. That projector was set by agreement with VASP, so a repeat in VASP isn't wholly independent. "}, "run_times": ["melt and quench of 2 cells with the learned potential PET-MAD, 64 runs (166 atoms): 2,446 to 5,198 s each on 4 vCPUs (AMD EPYC, Intel Xeon).", "r²SCAN relaxation in our DFT code, 127 runs (166 atoms): 114 to 1,018 s each on 16 vCPUs (AMD EPYC, Intel Xeon).", "HSE06 single point in our DFT code, 4 runs (166 atoms): 541 to 1,932 s each on 16 vCPUs (AMD EPYC, Intel Xeon)."]}